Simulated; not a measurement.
{"material": "amorphous P₀.₇Sn₀.₃O₂.₃₅ on InP", "family": "amorphous insulators on silicon, germanium and other cubic channels", "design": {"channel": "InP", "host": "P", "guest": "Sn", "share": 0.3, "nitrogen": 0}, "what": "one cell of amorphous P₀.₇Sn₀.₃O₂.₃₅", "formula": "Sn10O80P24", "method": "Quenched from the melt with the learned potential PET-MAD, which also gave the vibrations, and relaxed with its cell in r²SCAN (our DFT code). The gap with vibrations is from one snapshot, so its difference from the gap at rest is noisy. A gap is at Γ. It passes over one filled level for every 20 anions, and up to as many empty ones that are spread over fewer than ten atoms. The optical permittivity is from r²SCAN in VASP.", "check_against_measurements": {"summary": "This method failed its check, against internal photoemission from one group on 12 channels and photoemission from seven groups on silicon. Between channels, a change in the insulator's conduction edge over the channel's valence edge was 0.68 eV off (root mean square), where 0.5 was allowed and predicting no change gives 0.70. A change of insulator was 0.69 eV off for electrons, against 0.64, and 0.87 for holes, against 0.92. Without silica, both were about twice as far off as predicting no change. Against internal photoemission, the conduction edges of insulators other than silica lay 0.5 eV too low on silicon, on average, and 0.5 eV too high on germanium. Barriers for holes were 0.7 eV too high on average, and Al₂O₃'s and HfO₂'s on silicon 0.9 to 2.3 eV too high. Nine of the alloy channels weren't compared, SiGe among them. The channel's gap, which the barrier for electrons subtracts, is unchecked, as are the density, the permittivity and the bonds.", "properties": {}}, "caveats": ["By our own rule, a cell is partly crystallised if its cations' strongest Bragg peak is over half a perfect crystal's. Glassy ones have 0.15 to 0.4 of it, and some lie between.", "The hybrid's gaps of these glasses can miss those of real films by about 2 eV either way. Silica's is 9.9 eV against a measured 8.9 (Afanas'ev and Stesmans, 2000)."], "quench_ps": 13.8, "partly_crystallised": false, "density_g_cm3": 2.604, "optical_permittivity_zz": 2.098, "gap_ev": {"r2scan": 2.799, "hse06": 3.946, "dielectric_dependent_pbe0": 7.037, "dielectric_dependent_pbe0_with_vibrations": 6.801}, "cations": {"P": {"anions_around": 4.0, "median_bond_angstrom": 1.539}, "Sn": {"anions_around": 5.5, "median_bond_angstrom": 2.043}}, "largest_force_left_ev_angstrom": 0.096, "structure_from_learned_potential": {"lattice_angstrom": [[12.922, 0.0, 0.0], [0.0, 12.922, 0.0], [0.0, 0.0, 12.922]], "sites_fractional": [["O", 0.5244, 0.1357, 0.4168], ["P", 0.398, 0.9589, 0.2332], ["P", 0.5891, 0.3288, 0.6597], ["P", 0.1742, 0.2082, 0.1744], ["Sn", 0.5503, 0.6473, 0.4304], ["O", 0.8009, 0.5021, 0.9875], ["O", 0.4246, 0.4632, 0.4583], ["O", 0.4196, 0.0744, 0.2226], ["Sn", 0.9265, 0.5775, 0.328], ["O", 0.3995, 0.2838, 0.3687], ["O", 0.4813, 0.7892, 0.4763], ["O", 0.94, 0.2235, 0.2705], ["P", 0.4873, 0.541, 0.66], ["O", 0.2901, 0.9376, 0.2696], ["O", 0.3593, 0.9767, 0.9438], ["O", 0.3904, 0.1635, 0.01], ["O", 0.2272, 0.6602, 0.3502], ["O", 0.4657, 0.2865, 0.1856], ["O", 0.558, 0.2843, 0.7581], ["P", 0.1733, 0.0813, 0.6874], ["O", 0.0994, 0.0228, 0.7496], ["Sn", 0.7375, 0.5031, 0.1336], ["P", 0.1509, 0.8043, 0.0815], ["P", 0.6962, 0.306, 0.026], ["O", 0.6305, 0.0576, 0.1933], ["O", 0.5464, 0.9678, 0.5057], ["O", 0.6518, 0.7344, 0.3637], ["O", 0.6729, 0.754, 0.1278], ["O", 0.7854, 0.309, 0.9412], ["P", 0.2579, 0.0121, 0.491], ["O", 0.0596, 0.626, 0.2631], ["Sn", 0.4027, 0.8329, 0.9964], ["P", 0.0092, 0.3249, 0.2894], ["O", 0.4164, 0.9529, 0.7157], ["O", 0.9516, 0.4193, 0.2554], ["O", 0.0643, 0.7509, 0.0336], ["O", 0.3713, 0.7347, 0.6831], ["O", 0.4342, 0.8978, 0.1425], ["O", 0.245, 0.4956, 0.4838], ["O", 0.7597, 0.9092, 0.2408], ["O", 0.0724, 0.3915, 0.589], ["P", 0.697, 0.4565, 0.3743], ["O", 0.4453, 0.6295, 0.324], ["P", 0.5969, 0.6895, 0.0614], ["Sn", 0.7594, 0.7453, 0.2595], ["O", 0.6238, 0.5092, 0.4503], ["O", 0.7073, 0.3192, 0.6336], ["O", 0.5177, 0.6213, 0.5813], ["O", 0.5481, 0.7628, 0.7746], ["Sn", 0.771, 0.2615, 0.5082], ["P", 0.1422, 0.7084, 0.2824], ["O", 0.6381, 0.3999, 0.9691], ["O", 0.3059, 0.1136, 0.4575], ["O", 0.7471, 0.4564, 0.7997], ["O", 0.317, 0.3275, 0.5616], ["O", 0.4501, 0.1092, 0.8306], ["P", 0.7137, 0.014, 0.2593], ["O", 0.9969, 0.5088, 0.4499], ["O", 0.1027, 0.8104, 0.3276], ["O", 0.6101, 0.5748, 0.088], ["O", 0.8639, 0.1519, 0.435], ["O", 0.2808, 0.099, 0.7519], ["O", 0.8801, 0.7247, 0.3489], ["O", 0.1059, 0.3059, 0.2225], ["O", 0.8908, 0.3555, 0.5192], ["O", 0.1422, 0.1138, 0.2371], ["O", 0.1691, 0.2123, 0.063], ["O", 0.5433, 0.8683, 0.9362], ["P", 0.9034, 0.1212, 0.3285], ["P", 0.7487, 0.4307, 0.908], ["P", 0.6064, 0.0671, 0.4612], ["O", 0.3493, 0.9261, 0.4787], ["O", 0.7143, 0.8446, 0.8352], ["O", 0.475, 0.5897, 0.768], ["O", 0.1503, 0.1723, 0.6228], ["O", 0.1185, 0.9106, 0.1337], ["O", 0.8031, 0.5037, 0.3891], ["P", 0.434, 0.7154, 0.7741], ["Sn", 0.3277, 0.542, 0.3528], ["P", 0.6165, 0.8036, 0.8702], ["O", 0.474, 0.9228, 0.3303], ["O", 0.7394, 0.3458, 0.1288], ["O", 0.4352, 0.1305, 0.6374], ["O", 0.6801, 0.1202, 0.535], ["O", 0.6554, 0.4742, 0.2647], ["O", 0.8272, 0.606, 0.1987], ["O", 0.8045, 0.0978, 0.2578], ["O", 0.5329, 0.0473, 0.0011], ["O", 0.3889, 0.7248, 0.882], ["O", 0.0429, 0.3246, 0.4033], ["O", 0.6309, 0.6994, 0.944], ["P", 0.3952, 0.0629, 0.7278], ["P", 0.461, 0.8974, 0.4482], ["P", 0.3741, 0.3096, 0.2588], ["Sn", 0.1306, 0.9613, 0.2768], ["O", 0.2519, 0.8185, 0.0222], ["O", 0.1648, 0.9853, 0.4259], ["O", 0.3358, 0.423, 0.2493], ["O", 0.6774, 0.0132, 0.3772], ["O", 0.3758, 0.493, 0.6403], ["O", 0.57, 0.4559, 0.6637], ["O", 0.1977, 0.7336, 0.1784], ["P", 0.0009, 0.4016, 0.5037], ["P", 0.43, 0.0711, 0.9444], ["O", 0.6344, 0.2109, 0.0401], ["O", 0.5352, 0.3003, 0.5568], ["P", 0.3368, 0.4398, 0.5353], ["O", 0.2825, 0.2384, 0.2251], ["Sn", 0.4133, 0.2152, 0.51], ["Sn", 0.5091, 0.149, 0.1176], ["O", 0.4841, 0.7171, 0.0749], ["O", 0.2299, 0.9946, 0.6032], ["O", 0.977, 0.0328, 0.3232], ["O", 0.7011, 0.3369, 0.3933]]}, "structure_after_r2scan": {"lattice_angstrom": [[12.905, 0.661, 0.326], [0.661, 12.594, 0.332], [0.326, 0.332, 12.647]], "sites_fractional": [["O", 0.5206, 0.1492, 0.4287], ["P", 0.4308, 0.9542, 0.2409], ["P", 0.5769, 0.3139, 0.6701], ["P", 0.1868, 0.2093, 0.1727], ["Sn", 0.5231, 0.6448, 0.4312], ["O", 0.8723, 0.4521, 0.992], ["O", 0.3975, 0.4582, 0.4671], ["O", 0.447, 0.0713, 0.2229], ["Sn", 0.8876, 0.6029, 0.3473], ["O", 0.3542, 0.2787, 0.3753], ["O", 0.5326, 0.788, 0.4993], ["O", 0.9373, 0.1981, 0.2407], ["P", 0.4621, 0.5358, 0.6798], ["O", 0.3222, 0.9375, 0.2804], ["O", 0.3598, 0.9922, 0.989], ["O", 0.3943, 0.1864, 0.0268], ["O", 0.1904, 0.6183, 0.2764], ["O", 0.4693, 0.291, 0.205], ["O", 0.5745, 0.2417, 0.763], ["P", 0.157, 0.0693, 0.7067], ["O", 0.0999, 0.0098, 0.7873], ["Sn", 0.7862, 0.4825, 0.1296], ["P", 0.172, 0.8435, 0.0759], ["P", 0.7091, 0.3053, 0.0046], ["O", 0.6586, 0.1156, 0.1944], ["O", 0.563, 0.9727, 0.5201], ["O", 0.5918, 0.6987, 0.3014], ["O", 0.6881, 0.7602, 0.0849], ["O", 0.8228, 0.264, 0.9575], ["P", 0.2676, 0.0031, 0.5165], ["O", 0.0062, 0.6877, 0.3013], ["Sn", 0.4167, 0.8345, 0.0112], ["P", 0.9848, 0.3074, 0.2561], ["O", 0.4059, 0.9512, 0.7554], ["O", 0.91, 0.3995, 0.2217], ["O", 0.1392, 0.8497, 0.9682], ["O", 0.3507, 0.7521, 0.6838], ["O", 0.4765, 0.8826, 0.1563], ["O", 0.2206, 0.5238, 0.5084], ["O", 0.7122, 0.9151, 0.2201], ["O", 0.0832, 0.3611, 0.5414], ["P", 0.6891, 0.4554, 0.3681], ["O", 0.3844, 0.6704, 0.377], ["P", 0.6285, 0.6824, 0.0261], ["Sn", 0.7177, 0.7477, 0.2376], ["O", 0.5871, 0.4928, 0.4269], ["O", 0.6902, 0.3318, 0.6243], ["O", 0.5055, 0.6003, 0.5888], ["O", 0.5299, 0.7604, 0.7606], ["Sn", 0.7718, 0.2551, 0.5124], ["P", 0.1128, 0.7191, 0.266], ["O", 0.7051, 0.4034, 0.9191], ["O", 0.3031, 0.1103, 0.4824], ["O", 0.8816, 0.3955, 0.7974], ["O", 0.2941, 0.3366, 0.5877], ["O", 0.4235, 0.1216, 0.8459], ["P", 0.7163, 0.0251, 0.2551], ["O", 0.9801, 0.4935, 0.4243], ["O", 0.1422, 0.8106, 0.3279], ["O", 0.6716, 0.568, 0.0509], ["O", 0.8605, 0.1433, 0.4216], ["O", 0.2612, 0.1121, 0.7581], ["O", 0.8022, 0.7401, 0.3631], ["O", 0.0876, 0.3046, 0.19], ["O", 0.8887, 0.3419, 0.528], ["O", 0.1756, 0.131, 0.268], ["O", 0.1862, 0.1765, 0.0654], ["O", 0.541, 0.8738, 0.918], ["P", 0.9137, 0.101, 0.3215], ["P", 0.8351, 0.3871, 0.9031], ["P", 0.61, 0.0769, 0.4697], ["O", 0.3752, 0.9204, 0.5036], ["O", 0.6881, 0.8592, 0.7713], ["O", 0.445, 0.5958, 0.7828], ["O", 0.1174, 0.1494, 0.6261], ["O", 0.14, 0.9449, 0.1417], ["O", 0.7758, 0.5118, 0.4116], ["P", 0.4128, 0.7309, 0.7763], ["Sn", 0.3021, 0.5536, 0.3639], ["P", 0.6069, 0.8113, 0.8342], ["O", 0.5023, 0.9214, 0.3458], ["O", 0.7228, 0.3413, 0.115], ["O", 0.428, 0.1227, 0.6499], ["O", 0.6815, 0.1232, 0.5411], ["O", 0.6785, 0.4788, 0.2509], ["O", 0.8307, 0.6112, 0.1983], ["O", 0.8343, 0.0476, 0.2549], ["O", 0.5387, 0.0542, 0.0042], ["O", 0.372, 0.7527, 0.8881], ["O", 0.0088, 0.3028, 0.3734], ["O", 0.6538, 0.7044, 0.9043], ["P", 0.3783, 0.0664, 0.7488], ["P", 0.4893, 0.898, 0.4674], ["P", 0.3639, 0.3216, 0.2626], ["Sn", 0.1638, 0.9689, 0.2908], ["O", 0.2882, 0.8048, 0.0981], ["O", 0.1881, 0.9701, 0.4454], ["O", 0.3404, 0.4437, 0.2553], ["O", 0.6826, 0.0281, 0.3764], ["O", 0.3509, 0.5009, 0.6578], ["O", 0.5357, 0.4355, 0.7084], ["O", 0.1111, 0.751, 0.1455], ["P", 0.9921, 0.3794, 0.4794], ["P", 0.4269, 0.0844, 0.9654], ["O", 0.6202, 0.2393, 0.0041], ["O", 0.513, 0.3025, 0.5728], ["P", 0.3115, 0.4511, 0.5553], ["O", 0.2773, 0.2799, 0.1968], ["Sn", 0.3956, 0.2208, 0.5246], ["Sn", 0.5238, 0.1671, 0.1151], ["O", 0.5119, 0.6972, 0.0514], ["O", 0.235, 0.9771, 0.6304], ["O", 0.006, 0.0222, 0.3334], ["O", 0.711, 0.3319, 0.3865]]}, "run_times": ["r²SCAN and HSE06 on the channel's crystal in our DFT code (8 atoms): 28 s on 16 vCPUs (AMD EPYC).", "melt, quench and vibrations of the glass with PET-MAD, 6 runs (114 atoms): 1,634 to 2,052 s each on 4 vCPUs (AMD EPYC, Intel Xeon).", "r²SCAN relaxation of the glass in our DFT code, 6 runs (114 atoms): 377 to 1,208 s each on 16 vCPUs (AMD EPYC, Intel Xeon).", "levels of the glass in our DFT code, once with HSE06 and twice with dielectric-dependent PBE0, 6 runs (114 atoms): 309 to 858 s each on 16 vCPUs (AMD EPYC, Intel Xeon).", "melt and quench of the insulator on the channel with PET-MAD, 10 runs (254 atoms): 630 to 1,626 s each on 16 vCPUs (AMD EPYC, Intel Xeon).", "r²SCAN relaxation of the stack in our DFT code, 10 runs (254 atoms): 309 to 1,168 s each on 16 vCPUs (AMD EPYC, Intel Xeon)."]}